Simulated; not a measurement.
{"formula": "Cu2Al", "space_group": "I4/mmm", "property": "orbital make-up of the electronic states", "method": {"name": "r²SCAN, with Löwdin's projections of the states", "program": "our DFT code", "known_error": "In our tests on 61 crystals, our DFT code and VASP agreed within 0.05 eV on a centre and 1 point on a share nine times in ten, but another choice of orbitals often changes a share by 10 to 60% of itself, and typically moves a centre by 0.1 eV, or by 0.3 for an early metal's d and 0.7 for a metal's p."}, "notes": ["Our DFT code projects the states on free atoms' orbitals, made orthogonal by Löwdin's method, and our own script averages over energy, so counts and shares are approximate.", "A shell's centre is the mean energy of the middle 80% of its filled states, over all its element's atoms, and its marks are the means around their 10% and 90% points. Its count includes its share of the bonds, so a formally empty shell has one too.", "Energies are from the Fermi level, and states are counted down to −12 eV, or −17 for Al 3p. A shell may have gaps between its marks, so its centre is a mean and needn't be a level. Weight in a distant band can pull a mark far out, and the centre too.", "Densities of states are of both spins, and are converged to about 5%, except beside narrow peaks and in dips. Those at the Fermi level are averaged over about 0.1 eV, so beside a steep edge they take in its tail."], "caution": "Some of these results are doubtful; see the notes after them.", "structure": {"cell": {"a": 3.005, "c": 8.171}, "sites": [["Cu", "4e", 0, 0, 0.3327], ["Al", "2a", 0, 0, 0]], "relaxed_in": "r²SCAN", "starting_structure": "a calculated one from the Alexandria database"}, "values": {"filled_shells": {"Cu 3d": {"electrons_per_atom": 9.7, "centre_eV": -3.73, "lower_mark_eV": -5.0, "upper_mark_eV": -2.6}, "Al 3p": {"electrons_per_atom": 2.7, "centre_eV": -4.35, "lower_mark_eV": -8.2, "upper_mark_eV": -0.9}}, "states_at_the_fermi_level_per_eV_per_atom": 0.22, "mean_states_per_eV_per_atom_in_ranges_from_the_fermi_level": {"−1.5 to 0 eV": 0.29, "−0.3 to 0 eV": 0.22, "0 to 0.3 eV": 0.23, "0 to 1.5 eV": 0.18}, "shares_at_the_fermi_level_percent": {"Al 3p": 39, "Cu 3d": 19, "the rest": 42}, "states_at_the_fermi_level_per_eV_per_atom_of_its_element": {"Cu 3d": 0.062, "Al 3p": 0.26}}, "ground_state": {"method": "r²SCAN", "program": "our DFT code", "energy_above_hull_meV_per_atom": 12, "magnetic_order": "none"}, "notes_on_the_results": {"notes": ["Within 1.5 eV of the Fermi level the density of states, per eV and atom and averaged over about 0.1 eV, is highest (0.36) at the lower end of that range. Within 1.5 eV of the Fermi level it is lowest (0.12) at +0.95 eV.", "The rest of the states lies in shells that aren't named, such as most elements' outer s, or in no orbital, as between the atoms. At the Fermi level it is so large that the named shells are a poor description. Most metals' empty p shells aren't projected on, so their neighbours' counts and shares take in part of that weight."]}, "run_times": {"this_property": ["Our DFT code, r²SCAN single point with density of states (3 atoms, 13×13×13 k-mesh, 23×23×23 k-mesh for the density of states): 18 s on 4 vCPUs (AMD EPYC)."]}}